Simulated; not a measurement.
{"formula": "KCdSb", "space_group": "P4/nmm", "property": "self-trapping of a carrier as a small polaron", "of": {"carrier": "hole"}, "method": {"name": "r²SCAN+rVV10 supercell at one k-point, searched from several distortions in PBEsol, with the carrier's self-interaction avoided by taking its energy from an orbital of the distorted, neutral cell and its forces from a run with a twentieth of it", "program": "VASP 6.6.1, with our DFT code for the permittivities", "known_error": "In 34 cases in oxides and halides, of which only three were free holes, it agreed with measurement on whether a carrier traps itself."}, "notes": ["The values leave out spin–orbit coupling.", "The remaining notes are on the crystal's structure and ground state.", "A real form can lie above another if it is made at high pressure or temperature. DFT can also misrank two forms, as r²SCAN puts rutile above anatase, and hcp Co above bcc."], "caution": "Some of these results are doubtful; see the notes after them.", "values": {"trapping_energy_eV": 0.0}, "structure": {"origin_choice": 2, "cell": {"a": 4.786, "c": 8.218}, "sites": [["K", "2c", 0.25, 0.25, 0.3431], ["Cd", "2a", 0.75, 0.25, 0], ["Sb", "2c", 0.25, 0.25, 0.7877]], "relaxed_in": "r²SCAN+rVV10", "starting_structure": "a calculated one from the Materials Project"}, "ground_state": {"method": "r²SCAN+rVV10", "program": "our DFT code", "energy_above_hull_meV_per_atom": 6, "magnetic_order": "none"}, "notes_on_the_results": {"notes": ["The supercell has 48 atoms, and its images lie 12.6 Å apart. In that cell, at one mean-value k-point, away from Γ, VASP relaxed one starting distortion with PBEsol, in which it never bound the hole, and then that one with r²SCAN+rVV10. In r²SCAN+rVV10, at that k-point, the undistorted cell's highest filled orbital is 71% on Sb, 17% on Cd and 11% on K, counting only what lies within spheres about the atoms.", "No self-trapped hole was found. From the likeliest starting structure it spread too far to count as localised in both functionals, even when the forces that it exerts on the atoms were artificially increased. So the trapping energy is given as 0. A large polaron, wider than the cell, isn't ruled out.", "A starting distortion around a single atom was calculated for Sb, and for no other element. The valence-band top is mixed with Cd's 4d levels, which r²SCAN+rVV10 puts too high. That favours a free hole, so a hole that would trap itself may have been missed.", "The remaining notes are on the crystal's structure and ground state.", "The crystal lies 6 meV per atom above another structure of this formula, one built by analogy with a form of NaCdSb, in space group Pnma.", "In r²SCAN+rVV10, a gap as narrow as this crystal's is often half the real one, or less."]}, "run_times": {"this_property": ["Our DFT code, r²SCAN single point, 2 runs (6 atoms): 9 s (75 k-points) and 17 s (486 k-points) on 4 vCPUs.", "Our DFT code, r²SCAN single point with band energies, 4 runs (6 atoms, 256 k-points): from 11 s (bands at 4 k-points) to 20 s (bands at 126 k-points) on 4 vCPUs (AMD EPYC), summing to 58 s.", "Our DFT code, r²SCAN DFPT permittivity and Born charges with their ground state (6 atoms, 75 k-points): 4.0 min on 4 vCPUs (AMD EPYC).", "Our DFT code, r²SCAN DFPT Γ-point phonons with their ground state (6 atoms, 75 k-points): 8.1 min on 4 vCPUs (AMD EPYC)."]}}